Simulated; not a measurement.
{"formula": "VP2O7", "space_group": "C2/c", "property": "refractive index and optical absorption", "method": {"name": "r²SCAN+U by independent particles, moved to HSE06's gap, without excitons, local fields, phonons or spin–orbit coupling", "program": "dft", "known_error": "We have no test on magnets, and in our tests on 54 other crystals with direct gaps over 1.2 eV, it missed the refractive index measured below the gap by 3% on average."}, "notes": ["In a magnet one shift for all transitions is crude, and those within an ion's own shell, which colour many such crystals, are missing.", "The onsets share the error of HSE06's gap. In our tests on seven magnetic oxides of Ti or V, HSE06's gap was 0.9 to 2.2 eV wider than the measured one.", "Coordinates of k are in the reciprocal axes of the conventional cell.", "The remaining notes are on the crystal's structure and ground state.", "A real form can lie above another if it is made at high pressure or temperature. DFT can also misrank two forms, as r²SCAN puts rutile above anatase, and hcp Co above bcc.", "r²SCAN+U can choose the wrong magnetic order, or give one to a crystal that really has none.", "A U can give moments to a compound with one d electron that really has none, as it does the metal SrVO₃, and VO₂, whose ions really pair."], "caution": "The crystal's structure or ground state is in some doubt; see the notes after the results.", "values": {"refractive_index_at_long_wavelengths": 1.7, "electronic_permittivity": 2.91, "refractive_index_at_589_nm": 1.73, "refractive_index_at_589_nm_by_polarisation": {"nearly perpendicular to the bc plane": 1.65, "at 5° from c": 1.67, "along b": 1.84}, "birefringence_at_long_wavelengths": 0.175, "birefringence_at_589_nm": 0.188, "abbe_number": 50, "onset_of_direct_absorption_at_1_per_μm_eV": 5.47, "onset_above_band_gap_eV": 1.19, "onset_of_direct_absorption_at_10_per_μm_eV": 6.53, "direct_absorption_at_589_nm_per_μm": 0, "efficiency_of_an_ideal_solar_cell_0.5_μm_thick_by_direct_absorption_percent": 0.0}, "structure": {"cell": {"a": 15.099, "b": 4.168, "c": 9.561, "beta": 126.42}, "sites": [["V", "4e", 0, 0.2549, 0.25], ["P", "8f", 0.1707, 0.0047, 0.1514], ["O", "4e", 0, 0.6366, 0.25], ["O", "8f", 0.0884, 0.1685, 0.1635], ["O", "8f", 0.1339, 0.1552, 0.4857], ["O", "8f", 0.2362, 0.2463, 0.8073]], "relaxed_in": "r²SCAN+U (U = 1 eV on V)", "starting_structure": "a measured one from the Crystallography Open Database"}, "ground_state": {"method": "r²SCAN+U", "program": "dft", "energy_above_hull_meV_per_atom": 20, "magnetic_order": "antiferromagnetic", "kind_of_order_is_decided_in_this_method": false}, "notes_on_the_results": {"notes": ["Every transition is moved up by 1.69 eV, which makes the least direct gap 4.28 eV, as in HSE06. That is also its band gap.", "The transition across r²SCAN+U's least direct gap, at the zone-boundary point k = (1, 0, −0.5), is forbidden or nearly so: its Kane energy 2|p|²/m is under 0.01 eV. No transition at that point up to 3.0 eV higher has a mean Kane energy of 1 eV.", "Direct absorption that is under 1 per μm, but can still matter in a thick piece, begins at the least direct gap of 4.28 eV.", "Some polarisation reaches 1 per μm at 5.44 eV, and each has done so by 5.80 eV. But they don't all reach it at once until 6.49 eV.", "Up to 11 eV, the mean ε₂, smoothed, has peaks of 2.4 at 6.7 eV and 3.0 at 7.9 eV.", "The remaining notes are on the crystal's structure and ground state.", "The crystal lies 20 meV per atom above another structure of this formula, one from Alexandria in space group P-1.", "The magnetic order is undecided, since the lowest states are too close to rank with confidence.", "The gap depends on the order: in r²SCAN+U and on the same k-points, another state, with a net moment of 1.0 μB per formula unit, has a gap that is 0.15 eV narrower."]}, "run_times": {"this_property": ["HSE06 single point with band energies (20 atoms, 36 k-points, bands at 2 k-points, spin-polarised): 71 s on 16 vCPUs (AMD EPYC).", "r²SCAN+U single point with independent-particle optics, 2 runs (20 atoms, 160 k-points, spin-polarised): 59 s (1 k-point for the optics, 41 empty bands) and 9.6 min (65 empty bands) on 16 vCPUs (AMD EPYC).", "Together these used 3.1 vCPU-hours."]}}